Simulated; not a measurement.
{"material": "amorphous SiO₂/largely crystalline HfO₂ with an oxide layer of 75% Ce and 25% Sc", "family": "dipole layers between amorphous silica and largely crystalline hafnia", "design": {"dopant": "Ce", "codopant": "Sc", "share": 25}, "added_cations_1e14_per_cm2": {"Ce": 5.44, "Sc": 1.81}, "method": "Learned potentials made this structure. NEP89 quenched the two films, and PET-MAD relaxed them, and then, with every mass set to 25 u, melted the middle of the stack at 5000 K, held it at 3200 K for 4.5 ps, cooled it to 1400 K in 9 ps and then to 100 K, and relaxed it. r²SCAN at 500 eV (PAW, Γ point, dipole correction) then relaxed it for up to 12 steps, towards 0.12 eV/Å. Atoms tagged 0 stayed where the potentials put them, and those tagged 2 moved as one body. The undoped stacks' and crystalline oxides' values were calculated beforehand in the DFT code, with the same PAW files. A threshold shift is the vacuum step of a blank, which is the same stack with a layer of HfO₂, less this stack's.", "check_against_measurements": "This method missed its check: for six elements, differences between mean shifts were 0.32 V off, where 0.25 was allowed and predicting no change gives 0.44. That supports a large change's direction, and not its size. The other quantities are unchecked. No measured shift was compared for Ce. Measured with Sc alone, in other stacks: −0.05 V for a whole film of its oxide, with fixed charge taken out (Adachi et al., ECS Transactions 11(4), 157, 2007).", "limits": "There is no silicon channel, gate metal or fixed charge, and the layer was put at the interface by hand. The potentials have no explicit long-range electrostatics. PET-MAD's energies favour large dipoles more than r²SCAN's do, so it probably exaggerates differences between layers. The slab's free faces can set its gap. The melt's height is fixed by an assumed volume for each oxide, which the added thickness mostly repeats.", "note": "This is one small glass. Its step scatters from glass to glass by 0.6 to 1.2 V, depending on the layer, so only the mean of many is a prediction. A state's shares are as the DFT code divides it among the atoms, and another division would give other shares.", "zero_of_the_shifts": "The blank only adds HfO₂ to HfO₂, which should shift nothing, yet its vacuum step lies 0.26 ± 0.05 V from that of the stack with no layer, for an unknown cause. So the zero of these shifts is unsure by about that much, and those from the blank were mostly more negative than the measured ones.", "threshold_shift_of_all_cells_V": {"mean": -0.376, "standard_error": 0.057, "cells": 125, "mean_from_the_stack_with_no_layer": -0.111}, "r2SCAN": {"vacuum_step_hafnia_less_silica_eV": 0.294, "slab_gap_eV": 0.582, "highest_filled_state_shares": {"O": 0.95, "Si": 0.0, "Hf": 0.04, "Ce": 0.01, "Sc": 0.0}, "lowest_empty_state_shares": {"O": 0.04, "Si": 0.0, "Hf": 0.0, "Ce": 0.96, "Sc": 0.0}, "threshold_shift_V": -2.19, "largest_force_left_eV_per_angstrom": 0.401, "dopants": {"Ce": {"effective_coordination_number": 4.57, "oxygen_bond_angstrom": 2.198, "share_of_its_oxygens_on_Si": 0.36, "share_of_its_oxygens_on_Hf": 0.45}, "Sc": {"effective_coordination_number": 4.71, "oxygen_bond_angstrom": 2.065, "share_of_its_oxygens_on_Si": 0.33, "share_of_its_oxygens_on_Hf": 0.56}}, "Si_O_Si_bridges": 42, "oxygens_on_one_Si": 12, "O_O_bonds": 0}, "structure_from_the_learned_potentials": {"cell_angstrom": [10.5, 10.5, 29.0], "elements": "O O O O Si Si O Si Si Si Si O O Si O O O O Si O O O Si O O O Si Si O Si Si Si Si O O O O Si O O O Si O Si O O O O Si O O O O O O Si Si O Si O O O O O Si O O O O Si O O Hf O O O O O O O O O O O O O O Hf O Hf O Hf O O Hf O O O O O Hf Hf O Hf O O O O O Hf O Hf Hf Hf O Hf O Hf O Hf O O O O O O Hf Hf Hf O Hf O O O Hf Hf Hf O O O O Hf Hf O Ce Ce O O O Ce Ce O O O O O Ce O Sc O O Sc O O O O Ce", "tags": "11100110101111110100100100100100010101110111101110000011010011101010010111211112112221122211221212112121222222211222121212121112221211212112111211111111111111111111111", "positions_angstrom": [[3.677, 3.264, 12.239], [0.788, 4.021, 18.318], [0.428, 6.69, 13.079], [1.158, 9.436, 7.153], [10.282, 9.322, 7.96], [8.095, 8.596, 12.158], [6.686, 9.082, 16.198], [3.871, 9.848, 6.468], [2.145, 3.628, 12.472], [7.702, 5.45, 6.419], [3.668, 0.285, 9.365], [6.526, 5.765, 10.826], [0.698, 6.441, 10.358], [8.021, 1.029, 11.779], [9.544, 8.169, 11.525], [1.221, 2.446, 13.054], [6.388, 6.367, 6.22], [7.966, 0.636, 10.182], [8.786, 3.986, 8.812], [4.925, 8.612, 6.298], [10.317, 4.374, 9.039], [4.45, 1.598, 8.789], [5.206, 7.167, 6.981], [2.229, 0.588, 9.992], [5.641, 7.363, 8.546], [8.546, 9.056, 5.38], [1.948, 6.329, 13.528], [4.771, 2.083, 7.276], [7.656, 3.997, 5.685], [1.125, 4.983, 9.76], [1.164, 9.407, 5.542], [3.706, 4.853, 7.876], [9.131, 0.048, 5.783], [4.804, 4.976, 9.072], [3.899, 6.18, 6.94], [8.012, 3.741, 10.241], [9.299, 10.493, 7.412], [7.675, 4.815, 11.487], [9.071, 5.588, 11.617], [1.536, 4.104, 11.041], [9.624, 7.906, 7.499], [1.27, 9.937, 10.676], [6.953, 3.165, 15.376], [7.71, 4.445, 14.695], [2.268, 8.746, 11.122], [0.422, 7.996, 5.134], [0.587, 0.078, 11.962], [7.122, 8.501, 10.829], [5.392, 6.295, 9.832], [3.931, 3.467, 7.044], [6.352, 2.299, 7.144], [4.395, 0.877, 6.233], [0.125, 0.099, 5.076], [2.744, 9.601, 5.283], [1.92, 4.705, 13.748], [0.122, 1.256, 12.986], [9.46, 7.758, 5.864], [6.603, 1.696, 12.111], [7.792, 2.586, 6.49], [8.871, 6.288, 5.643], [7.655, 7.692, 13.372], [7.211, 4.377, 13.01], [8.157, 10.141, 12.621], [8.246, 1.367, 5.5], [3.529, 7.899, 11.756], [8.867, 2.793, 7.701], [4.772, 10.111, 10.311], [2.251, 5.004, 8.575], [7.91, 5.144, 8.025], [10.207, 6.717, 11.634], [3.472, 9.816, 8.056], [0.176, 9.511, 9.508], [1.926, 2.329, 18.71], [3.223, 5.88, 20.237], [1.524, 9.394, 23.921], [8.43, 7.592, 18.207], [3.317, 4.124, 18.31], [0.778, 0.61, 18.242], [5.787, 5.846, 20.08], [6.766, 5.896, 23.924], [3.273, 9.388, 20.256], [8.527, 2.323, 20.009], [1.838, 7.644, 22.104], [9.581, 9.399, 23.871], [9.578, 5.903, 23.879], [9.613, 2.224, 16.688], [9.703, 8.624, 15.701], [5.619, 0.646, 23.492], [4.368, 4.153, 21.911], [8.21, 5.899, 22.402], [5.746, 9.396, 19.751], [4.612, 7.611, 19.742], [4.368, 0.646, 21.906], [7.094, 4.148, 22.108], [7.166, 5.884, 18.57], [7.093, 0.647, 22.108], [0.704, 7.752, 18.159], [4.324, 5.906, 23.869], [8.441, 5.909, 20.254], [0.456, 5.928, 19.934], [5.622, 4.148, 23.496], [4.794, 0.711, 19.786], [7.092, 7.648, 22.11], [4.705, 4.12, 19.836], [1.841, 0.646, 22.104], [9.62, 0.648, 21.918], [9.58, 2.397, 23.873], [6.767, 9.398, 23.924], [1.839, 4.15, 22.098], [2.956, 9.395, 22.388], [4.325, 9.399, 23.861], [9.805, 0.542, 19.788], [2.054, 9.429, 18.621], [0.376, 0.646, 23.499], [9.62, 4.15, 21.919], [5.618, 7.647, 23.496], [1.857, 9.496, 16.436], [0.376, 4.147, 23.5], [2.32, 7.414, 14.659], [0.374, 7.645, 23.502], [0.535, 9.366, 20.035], [1.522, 5.892, 23.922], [8.478, 9.384, 20.256], [1.523, 2.4, 23.915], [2.125, 2.483, 16.56], [3.226, 2.423, 20.294], [0.902, 7.76, 16.107], [2.959, 5.898, 22.391], [8.208, 9.398, 22.4], [4.326, 2.398, 23.86], [9.851, 4.106, 19.8], [6.767, 2.397, 23.92], [6.162, 0.804, 18.063], [3.373, 0.722, 18.333], [8.21, 2.397, 22.398], [9.765, 7.688, 19.764], [2.958, 2.399, 22.386], [5.757, 2.439, 20.023], [8.746, 0.135, 17.972], [9.621, 7.644, 21.918], [4.258, 3.715, 14.924], [1.928, 5.846, 18.553], [7.07, 9.3, 18.136], [4.368, 7.646, 21.908], [6.626, 9.78, 9.363], [3.887, 9.734, 14.741], [9.292, 1.905, 12.27], [3.506, 0.582, 13.476], [4.403, 7.299, 10.555], [0.494, 3.693, 15.812], [7.623, 2.407, 17.808], [7.415, 5.813, 15.535], [10.46, 0.784, 14.502], [5.99, 4.177, 18.048], [4.985, 1.13, 15.408], [3.162, 7.619, 18.306], [5.169, 2.367, 13.486], [5.92, 7.453, 18.17], [7.842, 7.77, 15.314], [1.25, 5.778, 16.52], [8.621, 4.374, 18.19], [10.234, 0.27, 16.39], [4.325, 8.603, 12.948], [0.482, 2.312, 20.13], [9.342, 4.292, 14.667], [2.934, 6.482, 12.286], [4.438, 2.798, 16.647]]}, "structure_after_r2SCAN": {"cell_angstrom": [10.5, 10.5, 29.0], "elements": "O O O O Si Si O Si Si Si Si O O Si O O O O Si O O O Si O O O Si Si O Si Si Si Si O O O O Si O O O Si O Si O O O O Si O O O O O O Si Si O Si O O O O O Si O O O O Si O O Hf O O O O O O O O O O O O O O Hf O Hf O Hf O O Hf O O O O O Hf Hf O Hf O O O O O Hf O Hf Hf Hf O Hf O Hf O Hf O O O O O O Hf Hf Hf O Hf O O O Hf Hf Hf O O O O Hf Hf O Ce Ce O O O Ce Ce O O O O O Ce O Sc O O Sc O O O O Ce", "tags": "11100110101111110100100100100100010101110111101110000011010011101010010111211112112221122211221212112121222222211222121212121112221211212112111211111111111111111111111", "positions_angstrom": [[3.579, 2.714, 11.842], [0.272, 3.391, 17.86], [0.423, 6.483, 13.176], [1.158, 9.436, 7.153], [10.282, 9.322, 7.96], [7.947, 8.343, 12.214], [6.072, 8.544, 15.843], [3.871, 9.848, 6.468], [2.145, 3.274, 12.228], [7.702, 5.45, 6.419], [3.559, 0.324, 9.351], [6.649, 5.759, 10.714], [0.665, 6.278, 10.486], [8.088, 0.673, 11.734], [9.382, 7.888, 11.571], [1.167, 2.171, 12.869], [6.388, 6.367, 6.22], [8.304, 0.197, 10.165], [8.786, 3.986, 8.812], [4.925, 8.612, 6.298], [10.3, 4.41, 8.973], [4.45, 1.598, 8.789], [5.206, 7.167, 6.981], [2.081, 0.54, 9.92], [5.641, 7.363, 8.546], [8.546, 9.056, 5.38], [2.005, 5.988, 13.413], [4.771, 2.083, 7.276], [7.656, 3.997, 5.685], [1.116, 4.906, 9.738], [1.164, 9.407, 5.542], [3.706, 4.853, 7.876], [9.131, 0.048, 5.783], [4.83, 4.957, 9.049], [3.899, 6.18, 6.94], [7.984, 3.625, 10.179], [9.299, 10.493, 7.412], [7.618, 4.662, 11.432], [9.065, 5.289, 11.737], [1.498, 3.841, 10.854], [9.624, 7.906, 7.499], [1.265, 9.781, 10.618], [6.637, 2.621, 14.999], [7.297, 4.007, 14.476], [2.314, 8.65, 11.063], [0.422, 7.996, 5.134], [0.49, -0.226, 11.914], [6.925, 8.483, 10.925], [5.444, 6.274, 9.799], [3.931, 3.467, 7.044], [6.352, 2.299, 7.144], [4.395, 0.877, 6.233], [0.125, 0.099, 5.076], [2.744, 9.601, 5.283], [1.956, 4.38, 13.433], [0.088, 0.992, 12.88], [9.46, 7.758, 5.864], [6.569, 1.159, 11.622], [7.792, 2.586, 6.49], [8.871, 6.288, 5.643], [7.443, 7.312, 13.288], [6.953, 4.114, 12.797], [8.119, 9.877, 12.741], [8.246, 1.367, 5.5], [3.512, 7.752, 11.73], [8.867, 2.793, 7.701], [4.546, 10.182, 10.436], [2.251, 5.004, 8.575], [7.91, 5.144, 8.025], [10.129, 6.486, 11.731], [3.472, 9.816, 8.056], [0.181, 9.314, 9.5], [1.431, 1.686, 18.276], [2.688, 5.243, 19.782], [0.979, 8.729, 23.456], [7.935, 6.961, 17.625], [2.788, 3.519, 17.89], [0.275, -0.019, 17.826], [5.274, 5.199, 19.587], [6.222, 5.231, 23.459], [2.727, 8.731, 19.805], [7.991, 1.662, 19.551], [1.294, 6.979, 21.639], [9.037, 8.734, 23.406], [9.033, 5.238, 23.413], [9.085, 1.616, 16.369], [9.318, 8.154, 15.326], [5.074, -0.019, 23.027], [3.824, 3.488, 21.446], [7.666, 5.235, 21.937], [5.203, 8.728, 19.475], [4.08, 6.955, 19.322], [3.824, -0.018, 21.441], [6.549, 3.483, 21.643], [6.642, 5.243, 18.029], [6.548, -0.017, 21.643], [0.185, 7.109, 17.658], [3.78, 5.241, 23.404], [7.906, 5.299, 19.746], [-0.078, 5.293, 19.461], [5.078, 3.483, 23.03], [4.259, 0.07, 19.354], [6.548, 6.983, 21.645], [4.19, 3.504, 19.401], [1.297, -0.019, 21.639], [9.076, -0.017, 21.453], [9.036, 1.733, 23.408], [6.223, 8.733, 23.459], [1.294, 3.485, 21.633], [2.412, 8.731, 21.923], [3.781, 8.734, 23.396], [9.288, -0.077, 19.344], [1.518, 8.774, 18.199], [-0.169, -0.019, 23.034], [9.075, 3.485, 21.454], [5.073, 6.982, 23.031], [1.412, 8.907, 16.056], [-0.168, 3.482, 23.034], [2.41, 6.902, 14.657], [-0.171, 6.98, 23.037], [-0.028, 8.699, 19.575], [0.978, 5.228, 23.457], [7.911, 8.701, 19.752], [0.978, 1.735, 23.45], [1.727, 1.914, 16.16], [2.719, 1.754, 19.826], [0.527, 7.175, 15.623], [2.414, 5.233, 21.926], [7.664, 8.733, 21.935], [3.781, 1.734, 23.395], [9.308, 3.461, 19.338], [6.222, 1.732, 23.454], [5.653, 0.041, 17.753], [2.869, 0.043, 17.863], [7.666, 1.732, 21.933], [9.235, 7.019, 19.266], [2.413, 1.734, 21.921], [5.238, 1.825, 19.47], [8.229, -0.495, 17.554], [9.076, 6.98, 21.453], [4.014, 3.06, 14.394], [1.408, 5.228, 18.103], [6.548, 8.687, 17.92], [3.823, 6.981, 21.443], [6.475, 9.934, 9.622], [3.817, 9.181, 14.892], [9.232, 1.666, 12.234], [3.218, 0.069, 13.505], [4.442, 7.232, 10.549], [0.018, 3.071, 15.477], [7.091, 1.72, 17.352], [6.855, 5.28, 15.416], [10.381, 0.593, 14.391], [5.422, 3.579, 17.533], [4.873, 0.629, 15.216], [2.652, 6.979, 17.854], [4.851, 1.522, 13.132], [5.421, 6.884, 17.778], [7.425, 7.243, 15.255], [0.838, 5.174, 16.045], [8.066, 3.706, 17.754], [9.762, -0.352, 16.04], [4.329, 8.319, 12.978], [-0.04, 1.683, 19.665], [8.934, 4.004, 14.482], [2.85, 6.323, 12.117], [3.938, 2.363, 16.212]]}, "run_times": ["melt and quench of 2 cells with the learned potential PET-MAD, 64 runs (167 atoms): 2,553 to 7,236 s each on 4 vCPUs (AMD EPYC, Intel Xeon).", "r²SCAN relaxation, 128 runs (167 atoms): 514 to 8,829 s each on 16 vCPUs (AMD EPYC, Intel Xeon).", "HSE06 single point, 4 runs (167 atoms): 463 to 1,348 s each on 16 vCPUs (AMD EPYC, Intel Xeon)."]}